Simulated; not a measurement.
{"formula": "Hf3CoGa3Ge2", "space_group": "P-62m", "property": "magnetocrystalline anisotropy and orbital moments", "method": {"name": "r²SCAN with spin–orbit coupling, in the projected form, by second variation, summed by tetrahedra", "program": "dft", "known_error": "On 20 ferromagnetic metals in our tests, given their measured structures and orders, it had the measured easy direction for 16 and the anisotropy constant within a factor of two for 10, but another order can reverse its sign. r²SCAN has no unique form for spins that can tilt. On 60 random magnets with small cells, in the DFT code but with smearing, older PAW data and coarser k-meshes, the spin–orbit part in its multicollinear form, which we trust less, differed from the projected form's by a median of 21%, and had the other sign for 6. In the projected form, second variation came within 10% of self-consistent runs for 56 of the 58 of those that had both."}, "notes": ["With so heavy an element, second variation can be a third off a self-consistent result.", "The anisotropy is for 0 K, and includes the dipolar energy. We haven't tested the orbital moments against measurements.", "The remaining notes are on the crystal's structure and ground state.", "r²SCAN puts the magnetic metals Cr, Fe and Co too low in energy beside many of their compounds, so one that has been made can seem unstable, most of all where that element is among its competing phases.", "r²SCAN can give a metal moments that are too large, or that the real one lacks, and can choose the wrong order."], "values": {"anisotropy_constant_MJ_per_m3": 2.2, "anisotropy_energy_meV_per_magnetic_atom": 2.0, "easy_axis": "c", "direction_is_clear_of_the_k_point_error": true, "spin_magnetisation_T": 0.11, "orbital_moments_μB": {"spins along c": {"Hf": -0.06, "Co": 0.056}, "spins along a": {"Hf": -0.021, "Co": 0.076}}}, "structure": {"cell": {"a": 6.685, "c": 3.836}, "sites": [["Hf", "3f", 0.3871, 0, 0], ["Co", "1a", 0, 0, 0], ["Ga", "3g", 0.764, 0, 0.5], ["Ge", "2d", "1/3", "2/3", 0.5]], "relaxed_in": "r²SCAN", "starting_structure": "a calculated one from the Alexandria database"}, "ground_state": {"method": "r²SCAN", "program": "dft", "energy_above_hull_meV_per_atom": 91, "magnetic_order": "ferromagnetic"}, "notes_on_the_results": {"notes": ["Spin–orbit coupling is added to the collinear state by second variation. In r²SCAN the spin moments within atomic spheres are Hf 0.05, Co 1.05 μB.", "The easy axis is c. Spins at right angles to it, along a, cost 2.04 meV per magnetic atom more, so K = 2.20 MJ/m³, to within about 0.23 from the k-points and how they are summed.", "In meV per magnetic atom, the energy along a less that along c is made of +1.61 from spin–orbit coupling in second variation with smearing, +0.43 from removing the smearing and +0.00 from the dipolar fields between the atoms (without a sample's shape). Half the change in each element's spin–orbit energy is Hf +1.76, Co +0.05, Ga −0.14, Ge −0.04. That splits what two elements cause together equally between them, and would add up to the first part if second order were exact.", "Orbital moments are means over a site's atoms, projected on orthogonalised (Löwdin) atomic orbitals, in second variation, and positive where parallel to the atom's spin.", "The anisotropy field 2|K|/M would be 50.5 T and the hardness 15.17, but no field, magnetic hardness or energy product is given as a value where μ₀M is under 0.2 T.", "The dipolar part is summed over the spin density of the run without spin–orbit coupling. It leaves out each atom's field on itself, taking an atom to be all the points that lie nearest to it.", "In its projected form, r²SCAN sees the spin density only along the direction that is being tested, so a tilt of the spins away from that direction has no exchange field.", "The finest k-mesh has 9,720 points. The directions' energies are summed on it by tetrahedra, which have no smearing but converge more slowly with the k-mesh. The density, the spin and orbital moments and the elements' shares have a Gaussian smearing of 0.1 eV. The PAW data and the cutoff, of 561 eV, are the defaults of the DFT code."]}, "run_times": {"this_property": ["r²SCAN single point (9 atoms, 360 k-points, spin-polarised): 50 s on 4 vCPUs (Intel Xeon).", "NumPy and SciPy, dipolar sum over the spin density: 5 s on 4 vCPUs (Intel Xeon).", "r²SCAN single point with force-theorem magnetic anisotropy, continued from the converged state, 2 runs (9 atoms, 360 k-points, spin-polarised): 5.2 min (2,880-point k-mesh for the non-self-consistent bands) and 10 min (9,720-point k-mesh for the non-self-consistent bands) on 4 vCPUs (Intel Xeon).", "Together these used 66 vCPU-minutes."]}}